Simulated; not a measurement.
{"material": "amorphous In₄₂Zn₃₅Ga₂₃ oxide", "family": "amorphous oxide semiconductors", "design": {"base": "In", "second": "Zn", "second_percent": 35, "third": "Ga", "third_percent": 23, "fourth": null, "fourth_percent": 0}, "nominal_atomic_percent": {"Ga": 9.89, "In": 18.06, "O": 56.99, "Zn": 15.05}, "method": "The learned potential PET-MAD-S 1.6 cooled 6 melts of about 100 atoms (starting temperature 3200 to 3600 K) at 70 to 220 K/ps, with its pressure corrected to DFT's, to 45% of their starting temperature, and then to 300 K in a few ps. r²SCAN+rVV10 then relaxed each glass's atoms and volume at 0 K. Springs kept the hot anions from pairing. So fast a quench leaves more disorder than a real glass has, and the composition may really crystallise or unmix. VASP then calculated the cells in r²SCAN+rVV10 at one k-point, without spin. A cell counts as relaxed if no force is over 0.15 eV/Å. A learned potential proposes how the ions follow a strain or a field, and directions in which it slides are pinned. That can leave one cell's modulus a fifth too high. The moduli are Voigt's averages, an upper bound. Neighbours are counted within 1.32 times the cation's usual distance to its three nearest anions, and their means are over the cations. The mean bond length averages each kind of bond's median. The formation energy is from the elements' crystals and molecules, whose runs had their own cutoff and k-meshes, with no correction. The electrons' responses are plain r²SCAN's. ε∞ is from our DFT code, by perturbation theory on a 3×3×3 mesh, with the cells as VASP had relaxed them. The ions' part of κ is VASP's, with Born charges from a finite field at one k-point. The spectrum is VASP's, of independent electrons on a 3×3×3 mesh, with the empty bands raised by HSE06's shift. Tauc's line is fitted where α is 30,000 to 200,000 per cm, and no gap is given where it ends well below the cells' lowest transitions. The index is at 633 nm, from our DFT code's ε∞, with that spectrum's dispersion.", "check_against_measurements": {"summary": "Against measurements on dense films and bulk glasses of oxides and oxynitrides, this method's mean error, and its root-mean-square error in a change, were: density 1% low and 5% (45 cases); Young's modulus 18% low and 21% (29 cases); index 1% high and 3% (34 cases); dielectric constant κ 3% low and 37% (76 cases); Tauc gap 13% low and 23% (31 cases, and 1 with no value). Over amorphous materials of all sorts, they were 1% high and 2% for 50 bond lengths, and 1% high and 13% for 53 coordination numbers. No formation energy or thermal conductivity was compared. Those cases had ε∞ from VASP's finite field at one k-point, so the index and κ with our DFT code's ε∞ haven't been compared with measurements.", "properties": {"density": {"bar": "met", "least_change_taken_as_resolved": "12%"}, "Young's modulus": {"bar": "missed, with an error in a change of 21% (23% among films), against a bar of 11% and 64% for predicting no change", "least_change_taken_as_resolved": "26%"}, "refractive index": {"bar": "missed, with an error in a change of 4.1% among films, against a bar of 3.5% and 19% for predicting no change", "least_change_taken_as_resolved": "7%"}, "dielectric constant κ": {"bar": "missed, with an error in a change of 37% (45% among films), against a bar of 15% and 90% for predicting no change", "least_change_taken_as_resolved": "57%"}, "mean bond length": {"bar": "missed, with an error in a change of 2.7% among films, against a bar of 2% and 22% for predicting no change", "least_change_taken_as_resolved": "4%"}, "mean coordination number": {"bar": "missed, with an error in a change of 13% (15% among films), against a bar of 10% and 69% for predicting no change", "least_change_taken_as_resolved": "17%"}}}, "density_g_per_cm3": {"mean": 6.183, "standard_error": 0.026, "cells": 6}, "youngs_modulus_gpa": {"mean": 102.371, "standard_error": 2.676, "cells": 5}, "refractive_index": {"mean": 2.145, "standard_error": 0.004, "cells": 4}, "static_dielectric_constant": {"mean": 16.388, "standard_error": 1.395, "cells": 4}, "mean_coordination": {"mean": 4.872, "standard_error": 0.034, "cells": 6}, "mean_bond_length_angstrom": {"mean": 2.051, "standard_error": 0.003, "cells": 6}, "formation_energy_ev_per_atom": {"mean": -1.755, "standard_error": 0.006, "cells": 6}, "reuss_lower_bound_on_youngs_modulus_gpa": 94.304, "neighbours": {"Ga": {"O": {"number": 4.55, "median_distance_angstrom": 1.892}}, "In": {"O": {"number": 5.565, "median_distance_angstrom": 2.158}}, "O": {"Ga": {"number": 0.798, "median_distance_angstrom": 1.892}, "In": {"number": 1.757, "median_distance_angstrom": 2.158}, "Zn": {"number": 1.12, "median_distance_angstrom": 1.996}}, "Zn": {"O": {"number": 4.256, "median_distance_angstrom": 1.996}}}, "notes_on_the_results": {"remarks": ["1 of the 6 melts showed Bragg peaks at first, and ended amorphous only when cooled again, faster.", "Cell 1 gave no elastic constants. They came out unstable, which this method's noise can cause.", "HSE06's highest filled and lowest empty levels at Γ, which may be a defect's, lie 2.27, 2.14, 2.15, 2.38 eV apart in the cells. It puts the six levels on each side of the gap 1.18 eV further apart, on average, than r²SCAN does.", "No Tauc gap is given, since the fitted line ends below the cells' lowest transitions.", "The cells' own indices are 2.133, 2.149, 2.150, 2.147, and those cells' mean density is 6.216 g/cm³."]}, "run_times": ["r²SCAN response to a field in our DFT code, 4 runs (100 atoms): 27 to 28 s each on one H100."]}